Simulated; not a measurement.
{"formula": "Na3WO4Cl", "space_group": "P4/nmm", "property": "relaxed structure and ground state", "method": {"name": "PBE", "program": "dft", "in_general": "The crystal is relaxed with density functional theory in a plane-wave PAW code, using PBE, a GGA functional, with spin. DFT starts from a learned potential's guess (PET-MAD or PET-OMat) where that lies near the starting structure, and from the starting structure too where the guess goes far. A few collinear magnetic orders are tried wherever a moment survives, and the relaxation keeps the starting symmetry unless such an order lowers it. All this is at 0 K, for perfectly ordered crystals, without zero-point energy, spin–orbit coupling, a Hubbard U or long-range dispersion forces."}, "structure": {"origin_choice": 2, "cell": {"a": 7.603, "c": 5.408}, "sites": [["Na", "2c", 0.25, 0.25, 0.3617], ["Na", "4d", 0, 0, 0], ["W", "2b", 0.75, 0.25, 0.5], ["O", "8i", 0.25, 0.5607, 0.3013], ["Cl", "2c", 0.25, 0.25, 0.8466]], "relaxed_in": "PBE", "starting_structure": "a measured one from the Crystallography Open Database", "before_relaxation": {"space_group": "P4/nmm", "origin_choice": 2, "cell": {"a": 7.518, "c": 5.36}, "sites": [["Na", "2c", 0.25, 0.25, 0.3603], ["Na", "4d", 0, 0, 0], ["W", "2b", 0.75, 0.25, 0.5], ["O", "8i", 0.25, 0.5611, 0.3019], ["Cl", "2c", 0.25, 0.25, 0.8435]]}}, "values": {"volume_Å3_per_atom": 17.37, "density_g_per_cm3": 3.74, "formation_energy_eV_per_atom": -2.11, "band_gap_eV": 4.61, "least_direct_gap_eV": 4.63, "magnetic_order": "none"}, "measured": ["Measured at an unlisted temperature: a = 7.518 Å and c = 5.360 Å (Han et al., Journal of Solid State Chemistry, 2016; COD 1561544). The relaxed volume is 3.2% larger. In the measured cell, the relaxed fractional coordinates put every atom within 0.02 Å of its measured place."], "notes_on_the_results": {"notes": ["Relaxed Na₃WO₄Cl: space group P4/nmm, 18 atoms in the primitive cell, 17.37 Å³ per atom, 3.74 g/cm³", "Neighbours: Na1 has 4 O at 2.39 Å and 2 Cl at 2.62 and 2.79 Å [NaO₄Cl₂ octahedron, angles 82 to 98°]. Na2 has 4 O at 2.55 Å and 2 Cl at 2.81 Å [NaO₄Cl₂ octahedron, angles 79 to 101°]. W has 4 O at 1.80 Å [WO₄ tetrahedron]. O has 1 W at 1.80 Å and 3 Na (1 at 2.39 and 2 at 2.55 Å). Cl has 6 Na (1 at 2.62, 1 at 2.79 and 4 at 2.81 Å). The shortest Na–Na distance is 3.32 Å and Na–W 3.81 Å.", "Formation energy: −2.110 eV per atom, from bcc Na (space group Im-3m), bcc W (space group Im-3m), O₂ molecules and Cl₂ molecules.", "Magnetism: no moments survive from a start with parallel spins.", "Band gap (PBE): 4.61 eV, indirect, from A to Γ. The least direct gap is 4.63 eV, at Γ."]}, "run_times": {"this_calculation": ["PBE single point, 2 runs (18 atoms): 13 s (45 k-points, spin-polarised) and 17 s (175 k-points) on 4 vCPUs (Intel Xeon).", "PBE relaxation (18 atoms, 45 k-points, 7 steps): 18 s on 4 vCPUs (Intel Xeon).", "PBE single point with band energies, 2 runs (18 atoms, 45 k-points): 7 s (bands at 23 k-points) and 20 s (bands at 39 k-points) on 4 vCPUs (AMD EPYC).", "Together these used 5.0 vCPU-minutes."]}}